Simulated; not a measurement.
{"formula": "Rb3TlI4", "space_group": "I4/mmm", "property": "orbital make-up of the electronic states", "method": {"name": "r²SCAN+rVV10, with Löwdin's projections of the states", "program": "our DFT code", "known_error": "In our tests on 61 crystals, our DFT code and VASP agreed within 0.05 eV on a centre and 1 point on a share nine times in ten, but another choice of orbitals often changes a share by 10 to 60% of itself, and typically moves a centre by 0.1 eV, or by 0.3 for an early metal's d and 0.7 for a metal's p."}, "notes": ["Our DFT code projects the states on free atoms' orbitals, made orthogonal by Löwdin's method, and our own script averages over energy, so counts and shares are approximate.", "A shell's centre is the mean energy of the middle 80% of its filled states, over all its element's atoms, and its marks are the means around their 10% and 90% points. Its count includes its share of the bonds, so a formally empty shell has one too.", "Energies are from the valence-band top, and states are counted down to −17 eV. A shell may have gaps between its marks, so its centre is a mean and needn't be a level. Weight in a distant band can pull a mark far out, and the centre too.", "The shares of the highest filled and the lowest empty state are means over any states that are degenerate with them. Those within 0.3 eV can differ, since a flatter band nearby can outweigh that state.", "The rest of the states lies in shells that aren't named, such as most elements' outer s, or in no orbital, as between the atoms. Most metals' empty p shells aren't projected on, so their neighbours' counts and shares take in part of that weight.", "These states are calculated without spin–orbit coupling, which would split I 5p, Rb 4p and Tl 6p.", "The remaining notes are on the crystal's structure and ground state.", "Without spin–orbit coupling, the gap in r²SCAN+rVV10 of a halide of Tl or Pb is typically about 10% too narrow.", "With spin–orbit coupling a gap in r²SCAN+rVV10 is usually too narrow, so it needn't be nearer the real one than the gap without."], "structure": {"cell": {"a": 7.21, "c": 14.431}, "sites": [["Rb", "2a", 0, 0, 0], ["Rb", "4d", 0, 0.5, 0.25], ["Tl", "2b", 0, 0, 0.5], ["I", "4c", 0, 0.5, 0], ["I", "4e", 0, 0, 0.256]], "relaxed_in": "r²SCAN+rVV10", "starting_structure": "a calculated one from the Alexandria database"}, "values": {"filled_shells": {"Rb 4p": {"electrons_per_atom": 6.0, "centre_eV": -9.95, "lower_mark_eV": -10.1, "upper_mark_eV": -9.8}, "Tl 6s": {"electrons_per_atom": 2.0, "centre_eV": -3.95, "lower_mark_eV": -4.6, "upper_mark_eV": -0.4}, "Tl 6p": {"electrons_per_atom": 0.9, "centre_eV": null, "lower_mark_eV": null, "upper_mark_eV": -1.0}, "I 5p": {"electrons_per_atom": 5.6, "centre_eV": -1.12, "lower_mark_eV": -1.6, "upper_mark_eV": -0.7}}, "shares_within_0.3_eV_of_the_valence_band_top_percent": {"I 5p": 75, "Tl 6s": 22, "Tl 6p": 2, "the rest": 2}, "shares_within_0.3_eV_of_the_conduction_band_bottom_percent": {"Tl 6p": 86, "I 5p": 3, "the rest": 10}, "shares_of_the_highest_filled_state_percent": {"I 5p": 73, "Tl 6s": 25, "the rest": 1}, "shares_of_the_lowest_empty_state_percent": {"Tl 6p": 89, "I 5p": 1, "the rest": 10}}, "ground_state": {"method": "r²SCAN+rVV10", "program": "our DFT code", "energy_above_hull_meV_per_atom": 9, "magnetic_order": "none"}, "repeats": [{"of": "the analysis of the shells", "report": ["Where the record gives no value, any figure that this repeat has for it isn't a value either.", "Our own script projected VASP's r²SCAN+rVV10 states of our DFT code's structure on free atoms' orbitals, made orthogonal by Löwdin's method, so counts and shares are approximate.", "Filled states per atom, of the shells that this analysis covers, with their centre, and in brackets their mean energies around the 10% and the 90% mark: Rb 4p, 6.0 electrons at −9.96 eV (−10.12 to −9.81); Tl 6s, 2.0 electrons at −3.95 eV (−4.60 to −0.39); Tl 6p, 0.9 electrons at −2.52 eV (−11.37 to −1.00); I 5p, 5.6 electrons at −1.11 eV (−1.63 to −0.70).", "Energies are from the valence-band top, and states are counted down to −17 eV. A shell may have gaps between its marks, and a little weight in a distant band can pull either one far out.", "The highest energy at which Rb 4p holds most of the states is −9.70 eV, and the next band begins 5.00 eV above that."]}, {"of": "the analysis of the band edges", "report": ["Where the record gives no value, any figure that this repeat has for it isn't a value either.", "Our own script projected VASP's r²SCAN+rVV10 states of our DFT code's structure on free atoms' orbitals, made orthogonal by Löwdin's method, so counts and shares are approximate.", "States within 0.3 eV of the valence-band top: 75% I 5p, 22% Tl 6s and 2% Tl 6p. The highest filled state itself is 73% I 5p and 25% Tl 6s.", "States within 0.3 eV of the conduction-band bottom: 86% Tl 6p, 3% I 5p and 10% in other orbitals. The lowest empty state itself is 89% Tl 6p, 1% I 5p and 10% in other orbitals.", "The analysis covers only Tl 6s, Tl 6p and I 5p, so any other shell, such as the s of Rb, counts among the other orbitals, however large its part."]}], "notes_on_the_results": {"notes": ["Part of Tl 6p lies far down, among the s bands, which pull its lower mark down to −11.4 eV, and can pull its centre too, which comes out at −2.64 eV, so neither is given as a value.", "The highest energy at which Rb 4p holds most of the states is −9.71 eV, and the next band begins 5.00 eV above that."]}, "run_times": {"this_property": ["Our DFT code, r²SCAN+rVV10 single point with density of states (8 atoms, 4×4×4 k-mesh, 9×9×9 k-mesh for the density of states): 14 s on 16 vCPUs (AMD EPYC)."]}}